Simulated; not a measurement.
{"formula": "AgAl3As2Se2", "space_group": "P-4m2", "property": "point defect", "of": {"defect": "Se on As's site"}, "method": {"name": "r²SCAN supercell at one k-point, searched from several starting structures in PBEsol, corrected for its size, and set against HSE06's band edges", "program": "VASP 6.6.1, with our DFT code for the band edges and the permittivity, and pydefect 0.10.1 for the correction", "known_error": "This sort of defect wasn't checked systematically, but donors' levels deeper than 0.1 eV were 0.4 eV from measured ones on average, and anion vacancies' 0.6 eV; formation energies were 0.5 eV off for Schottky and Frenkel pairs, nearly all in halides, and a like calculation of neutral oxygen vacancies was 0.8 eV off."}, "notes": ["Charges from +1 to −1 were calculated, in a supercell of 64 atoms whose images lie 11.3 Å apart. There, at one mean-value k-point, away from Γ, VASP relaxed nine defect structures with PBEsol, and then, with r²SCAN, the best at each charge that the defect held. A relaxation stops, often at its first step in the second functional, once it is predicted to gain under 4 meV more in the first or 8 meV in the second, and that gain is counted. One that runs out of steps may have up to 50 meV left. The size correction (after Kumagai and Oba) uses a static permittivity of 8.9 to 9.4 by axis.", "Only the nearest neighbours are listed, so longer bonds may be left out.", "The remaining notes are on the crystal's structure and ground state.", "r²SCAN puts Cu's and Ag's filled d levels too high, so such a compound's gap is typically 0.6 to 1.1 eV too narrow, and can close."], "structure": {"cell": {"a": 3.989, "c": 11.963}, "sites": [["Ag", "1a", 0, 0, 0], ["Al", "1d", 0, 0, 0.5], ["Al", "2f", 0.5, 0.5, 0.2622], ["As", "2g", 0, 0.5, 0.3806], ["Se", "2g", 0, 0.5, 0.8536]], "relaxed_in": "r²SCAN", "starting_structure": "a calculated one, made by putting other elements into a structure from the Materials Project or the Crystallography Open Database and relaxing it with the learned potential PET-OMat"}, "values": {"host_band_gap_eV": 2.06, "stable_charges": [1, 0], "transition_levels": [{"charges": "+1/0", "above_valence_band_eV": 2.03, "below_conduction_band_eV": 0.03, "kind": "shallow donor"}], "formation_energy_with_fermi_level_at_valence_band_top_eV": {"+1": -0.39, "0": 1.64, "-1": 3.84}, "formation_energy_with_fermi_level_in_mid_gap_eV": 0.64, "growth_for_these_energies": {"favours_the_defect": "most", "chemical_potentials_from_elements_at_0_K_eV": {"Se": -0.9, "As": -0.08}, "in_equilibrium_with": ["the phases into which the crystal would decompose, in its place", "elemental Ag", "solid AlAs from the Materials Project", "solid AgAlSe₂ from the Materials Project", "solid Al₂Se₃ from the Materials Project"]}, "opposite_growth": {"chemical_potentials_from_elements_at_0_K_eV": {"Se": -0.85, "As": 0.0}, "in_equilibrium_with": ["the phases into which the crystal would decompose, in its place", "elemental Ag", "elemental As", "solid AlAs from the Materials Project", "solid AgAlSe₂ from the Materials Project"], "adds_to_formation_energy_eV": 0.04}}, "ground_state": {"method": "r²SCAN", "program": "our DFT code", "energy_above_hull_meV_per_atom": 18, "magnetic_order": "none"}, "notes_on_the_results": {"notes": ["Aligned by the mean electrostatic potential, HSE06's valence-band top lies 0.34 eV below r²SCAN's, and its conduction-band bottom 0.08 eV above r²SCAN's, whose gap is 1.64 eV with the supercell's settings. Unless it is said below, a deep level stays put while those edges move, so its depth changes by that edge's shift.", "The level (+1/0) is shallow: no deeper state of its electron was found by a search that began in PBEsol, and a hydrogen-like model with a calculated band mass of 0.18 free-electron masses binds it by roughly 0.029 eV. No negative state was found to be stable in the gap (though the crossing (+1/−1) lies only 0.05 eV inside the conduction band).", "At a charge of +1, it has 4 Al at 2.54 Å, where As had 4 Al at 2.45 Å.", "At a charge of −1 it or the atoms near it can rearrange, but the best such structure that was found misses being stable by 0.13 eV where it comes nearest: it has 3 Al at 2.46 Å, where As had 4 Al at 2.45 Å (of which 1 Al is now 3.73 Å away), and one Al atom has moved 1.3 Å away from the defect's site.", "These energies put the crystal 18 meV per atom above its competing phases of other formulas, which is within the functional's error, so it is taken as level with them, which narrows the chemical potentials' range or fixes them.", "With the Fermi level less than 0.39 eV above the valence-band top its energy is below zero, so it would form until it had pushed the Fermi level back."]}, "run_times": {"this_property": ["Our DFT code, r²SCAN single point (8 atoms, 50 k-points): 8 s on 4 vCPUs (AMD EPYC).", "Our DFT code, HSE06 single point with band energies (8 atoms, 50 k-points, bands at 2 k-points): 29 s on 16 vCPUs (AMD EPYC).", "Our DFT code, r²SCAN single point with band energies (8 atoms, 150 k-points, bands at 4 k-points): 11 s on 4 vCPUs (AMD EPYC).", "Our DFT code, r²SCAN DFPT Γ-point phonons, permittivity and Born charges with their ground state (8 atoms, 100 k-points, further k-points of its own for the field's response): 30 s on 16 vCPUs (AMD EPYC).", "pydefect, finite-size charge corrections, 8 runs: 2 to 3 s each on 4 vCPUs (AMD EPYC), summing to 19 s.", "Its runs, timed or not, include those on the perfect crystal, and any on an element, but not those behind its hull of competing phases."]}}